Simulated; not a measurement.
{"formula": "CsSnBrCl2", "space_group": "I4/mcm", "property": "Mössbauer parameters", "of": {"nucleus": "119Sn"}, "method": {"name": "r²SCAN+rVV10", "program": "dft", "known_error": "In our tests its isomer shifts missed 27 measured ones by 0.12 mm/s on average, and its splittings were typically a quarter off, and too large for tin(II)."}, "notes": ["The parameters are for atoms at rest. Velocities are for the γ ray of 23.87 keV. The splitting has the sign of eQVzz, for the excited level's tabulated quadrupole moment Q of −132 mb (Stone, IAEA, INDC(NDS)-0833, 2021).", "The isomer shift is against CaSnO₃ or SnO₂, from the density at the nucleus by a straight line that is fitted to the measured shifts of 27 sites. How well it ranks similar crystals hasn't been tested.", "Spin–orbit coupling is left out, which can move the gradients at and beside Sn. In our tests it moved some heavy elements' by next to nothing, and Bi's in Bi₂Se₃ by over half.", "The remaining notes are on the crystal's structure and ground state.", "With spin–orbit coupling a gap in r²SCAN+rVV10 is usually too narrow, so it needn't be nearer the real one than the gap without."], "caution": "The crystal's structure or ground state is in some doubt; see the notes after the results.", "values": {"sites": {"Sn": {"isomer_shift_mm_per_s": 4.17, "quadrupole_splitting_mm_per_s": 0.12, "Vzz_1e21_V_per_m2": -1.47, "asymmetry": 0, "Vzz_axis": "along c (towards a neighbouring Br)"}}}, "structure": {"cell": {"a": 7.668, "c": 11.733}, "sites": [["Cs", "4b", 0, 0.5, 0.25], ["Sn", "4c", 0, 0, 0], ["Br", "4a", 0, 0, 0.25], ["Cl", "8h", 0.1914, 0.6914, 0]], "relaxed_in": "r²SCAN+rVV10", "starting_structure": "a calculated one, made by putting other elements into a structure from the Materials Project or the Crystallography Open Database and relaxing it with the learned potential PET-OMat"}, "ground_state": {"method": "r²SCAN+rVV10", "program": "dft", "energy_above_hull_meV_per_atom": 14, "magnetic_order": "none"}, "notes_on_the_results": {"notes": ["By Löwdin's projections, Sn's valence shell holds 1.91 s and 1.42 p electrons, of which the p orbital along the axis of Vzz holds 0.49 electrons, and the two across it 0.46 each on average. These counts move charge from anions to cations, so they compare only between sites with like neighbours, and to about 0.03 electron. In our tests an imbalance of under 0.2 electron followed the gradient poorly. In a few test crystals an s electron was worth about +3.6 mm/s of shift, and a p electron −0.4.", "The remaining notes are on the crystal's structure and ground state.", "At its size, the gap in r²SCAN+rVV10 is typically 20 to 40% too narrow, by our tests, and can be under half the real one."]}, "run_times": {"this_property": ["r²SCAN+rVV10 single point with electric field gradients (10 atoms, 5×5×5 k-mesh): 26 s on 4 vCPUs (Intel Xeon).", "r²SCAN+rVV10 single point (10 atoms, 5×5×5 k-mesh): 26 s on 4 vCPUs (Intel Xeon).", "Together these used 3.5 vCPU-minutes."]}}